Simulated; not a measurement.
{"formula": "Rb2UCl5", "space_group": "Pnma", "property": "band gap", "method": {"name": "HSE06, without phonons or spin–orbit coupling", "program": "dft", "known_error": "We have no test on such magnets, and in our tests on four magnetic dioxides of actinides HSE06 missed the measured gap by 0.3 eV on average."}, "notes": ["Spin–orbit coupling, which is left out, splits a partly filled f shell, and may change this gap markedly.", "The remaining notes are on the crystal's structure and ground state.", "The ground state's moments on uranium are the spins alone, without the orbital moments that spin–orbit coupling brings. The real moments on uranium, and their order, may be quite different, or they may vanish.", "r²SCAN+U can choose the wrong magnetic order, or give one to a crystal that really has none."], "caution": "The crystal's structure or ground state is in some doubt; see the notes after the results.", "structure": {"cell": {"a": 13.232, "b": 9.002, "c": 8.231}, "sites": [["Rb", "8d", 0.1711, 0.0058, 0.0532], ["U", "4c", 0.0039, 0.25, 0.5714], ["Cl", "4c", 0.0089, 0.25, 0.9142], ["Cl", "4c", 0.1781, 0.25, 0.3779], ["Cl", "4c", 0.2991, 0.25, 0.8399], ["Cl", "8d", 0.0763, 0.5419, 0.6614]], "relaxed_in": "r²SCAN+U (U = 1 eV on uranium)", "starting_structure": "a calculated one from the Materials Project"}, "values": {"band_gap_eV": 3.29, "gap_type": "direct", "valence_top_at": "Γ", "conduction_bottom_at": "Γ", "least_direct_gap_eV": 3.29, "band_gap_with_spin_orbit_eV": null, "sizes_of_the_largest_moments_within_atomic_spheres_μB": {"U": 2.73}}, "ground_state": {"method": "r²SCAN+U", "program": "dft", "energy_above_hull_meV_per_atom": 0, "band_gap_eV": 2.43, "band_gap_with_spin_orbit_eV": 2.28, "magnetic_order": "ferromagnetic", "kind_of_order_is_decided_in_this_method": false}, "notes_on_the_results": {"notes": ["Both edges belong to the majority spin.", "HSE06 with spin–orbit coupling isn't set up here for magnets. The change that the coupling makes in r²SCAN+U would leave a gap of 3.14 eV, but what it does to this partly filled shell there needn't hold in HSE06.", "The remaining notes are on the crystal's structure and ground state.", "The magnetic order is undecided, since the lowest states are too close to rank with confidence.", "The ground state's band edges weren't searched for again with spin–orbit coupling, so its gap with that may be too wide."]}, "run_times": {"this_property": ["HSE06 single point with band energies, 2 runs (32 atoms, 8 k-points, bands at 4 k-points, spin-polarised): 14 to 21 min each on 32 vCPUs (AMD EPYC).", "PBEsol+U single point, 2 runs (32 atoms, 4 k-points, spin-polarised): 45 s to 1.8 min each on 4 vCPUs (AMD EPYC).", "PBEsol+U search for the lowest filling of the orbitals (32 atoms, 4 k-points, spin-polarised, light settings): 11 min on 4 vCPUs (AMD EPYC).", "Together these used 19 vCPU-hours."]}}